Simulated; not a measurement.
{"formula": "Sr2PtBr8", "space_group": "C2/m", "property": "refractive index and optical absorption", "method": {"name": "r²SCAN+rVV10 by independent particles, moved to HSE06's gap, without excitons, local fields, phonons or spin–orbit coupling", "program": "dft", "known_error": "In our tests on 54 crystals with direct gaps over 1.2 eV, it missed the refractive index measured below the gap by 3% on average, while Abbe numbers were about a quarter too high, and absorption near the edge was often only half the measured."}, "notes": ["If p, d or f levels of Pt form a band edge, spin–orbit coupling mixes them, which can brighten a weak or forbidden transition, though not one that parity forbids, and can shrink the spread between polarisations.", "The onsets share the error of HSE06's gap. In our tests on nine compounds of Pd, Pt or Ir without moments, none an oxide, fluoride or chloride, HSE06 missed the measured gap by 0.3 eV on average, either way.", "Coordinates of k are in the reciprocal axes of the conventional cell.", "The remaining notes are on the crystal's structure and ground state.", "In our tests on compounds of Rh, Ir, Pd, Pt or Au with oxygen or a halogen, the gap in r²SCAN+rVV10 was typically 30 to 50% narrower than HSE06's, which may itself be too wide."], "structure": {"cell": {"a": 15.49, "b": 6.666, "c": 7.166, "beta": 92.35}, "sites": [["Sr", "4i", 0.1373, 0, 0.543], ["Pt", "2a", 0, 0, 0], ["Br", "4i", 0.1605, 0, 0.9757], ["Br", "4i", 0.3189, 0, 0.4405], ["Br", "8j", 0.0159, 0.2505, 0.2523]], "relaxed_in": "r²SCAN+rVV10", "starting_structure": "a calculated one from the Alexandria database"}, "values": {"refractive_index_at_long_wavelengths": 2.06, "electronic_permittivity": 4.25, "refractive_index_at_589_nm": 2.27, "refractive_index_at_589_nm_by_polarisation": {"at 22° from a": 2.16, "along b": 2.25, "at 25° from c": 2.38}, "birefringence_at_long_wavelengths": 0.092, "birefringence_at_589_nm": 0.216, "abbe_number": null, "onset_of_direct_absorption_at_1_per_μm_eV": 2.42, "onset_above_band_gap_eV": 0.24, "onset_of_direct_absorption_at_10_per_μm_eV": 2.72, "direct_absorption_at_589_nm_per_μm": 0, "efficiency_of_an_ideal_solar_cell_0.5_μm_thick_by_direct_absorption_percent": 12.6}, "ground_state": {"method": "r²SCAN+rVV10", "program": "dft", "energy_above_hull_meV_per_atom": 71, "magnetic_order": "none"}, "notes_on_the_results": {"notes": ["Every transition is moved up by 0.73 eV, which makes the least direct gap 2.35 eV, as in HSE06. The band gap in HSE06 is 2.18 eV, and without phonons nothing is absorbed between the two.", "The transition across r²SCAN+rVV10's least direct gap, at a point near k = (0, 0.5, 0.5), is weak: its Kane energy 2|p|²/m is 0.02 eV, as a mean over polarisations. The first transition at that point whose mean Kane energy is 1 eV or more lies 2.56 eV higher.", "Some polarisation reaches 1 per μm at 2.41 eV, and at 2.61 eV all of them do, a spread of 0.20 eV. The first polarisation lies at 32° from c and the last at 29° from a, 89° apart.", "Up to 9 eV, the mean ε₂, smoothed by 0.1 eV, has peaks of 3.8 at 3.5 eV, 4.5 at 5.6 eV and 4.3 at 8.1 eV.", "The mean index rises by 0.3081 from 656 to 486 nm, for an Abbe number of 4.1, which doesn't count, since the crystal absorbs at or near those wavelengths.", "Sunlight (AM1.5G) offers 11.0 mA/cm² above the band gap of 2.18 eV, of which a film 500 nm thick on a mirror, with no reflection at its front, absorbs 7.3 by direct transitions. With only the radiative loss of a perfect absorber with that gap, a film's efficiency would be 12.6%."]}, "run_times": {"this_property": ["HSE06 single point with band energies (11 atoms, 48 k-points, bands at 5 k-points): 23 s on 16 vCPUs (Intel Xeon).", "r²SCAN+rVV10 single point with independent-particle optics (11 atoms, 50 k-points, 126 bands, k·p interpolation between the k-points): 2.6 min on 4 vCPUs (Intel Xeon).", "r²SCAN+rVV10 single point with independent-particle optics (11 atoms, 50 k-points, 1 k-point for the optics, 38 empty bands): 77 s on 4 vCPUs (Intel Xeon).", "Together these used 22 vCPU-minutes."]}}